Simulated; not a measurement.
{"formula": "Ba3(VO)2(PO4)4", "space_group": "P-1", "property": "point defect", "of": {"defect": "Mo on V's site"}, "method": {"name": "r²SCAN supercell at one k-point, searched from several starting structures in PBEsol, corrected for its size, and set against HSE06's band edges", "program": "VASP 6.6.1, with our DFT code for the band edges and the permittivity, and pydefect 0.10.1 for the correction"}, "notes": ["Charges from +1 to −1 were calculated, in a supercell of 81 atoms whose images lie 10.8 Å apart. There, at one mean-value k-point, away from Γ, VASP relaxed ten defect structures with PBEsol, and then, with r²SCAN, the best at each charge that the defect held. A relaxation stops, often at its first step in the second functional, once it is predicted to gain under 4 meV more in the first or 8 meV in the second, and that gain is counted. One that runs out of steps may have up to 50 meV left. The size correction (after Kumagai and Oba) uses a static permittivity of 8.5 to 15.4 by axis.", "Only the nearest neighbours are listed, so longer bonds may be left out.", "The remaining notes are on the crystal's structure and ground state.", "The gap in r²SCAN is typically 20 to 30% too narrow, by our tests."], "caution": "Some of these results are doubtful; see the notes after them.", "structure": {"cell": {"a": 4.747, "b": 8.826, "c": 9.494, "alpha": 89.07, "beta": 77.82, "gamma": 79.05}, "sites": [["Ba", "1a", 0, 0, 0], ["Ba", "2i", 0.421, 0.7863, 0.412], ["V", "2i", 0.2522, 0.5998, 0.7682], ["P", "2i", 0.1906, 0.6288, 0.1348], ["P", "2i", 0.2879, 0.1492, 0.2873], ["O", "2i", -0.0031, 0.7548, 0.2378], ["O", "2i", 0.0055, 0.2041, 0.2263], ["O", "2i", 0.0543, 0.4826, 0.1317], ["O", "2i", 0.2042, 0.1006, 0.4431], ["O", "2i", 0.2399, 0.5433, 0.6098], ["O", "2i", 0.2689, 0.6865, 0.9831], ["O", "2i", 0.4417, 0.2886, 0.2932], ["O", "2i", 0.4748, 0.575, 0.1959], ["O", "2i", 0.4717, 0.0162, 0.1895]], "relaxed_in": "r²SCAN", "starting_structure": "a guess, made by putting other elements into another crystal's structure, and relaxing or resizing it with learned potentials"}, "values": {"stable_charges": null, "transition_levels": null}, "ground_state": {"method": "r²SCAN", "program": "our DFT code", "energy_above_hull_meV_per_atom": 0, "magnetic_order": "none"}, "notes_on_the_results": {"notes": ["The band edges are HSE06's, by our DFT code, 3.2 eV apart. Aligned by the mean electrostatic potential, HSE06's valence-band top lies 0.78 eV below r²SCAN's, and its conduction-band bottom 0.48 eV above r²SCAN's, whose gap is 1.95 eV with the supercell's settings. Unless it is said below, a deep level stays put while those edges move, so its depth changes by that edge's shift.", "The defect's levels aren't settled, since at a charge of −1 a run didn't finish or didn't settle.", "The study goes on without counting those runs of the defect, so none of the numbers below is settled. That leaves no calculated state at a charge of −1, though one there may be stable. It may lie far lower, so any formation energy below may be far too high, and any charge beyond those that were calculated is a guess. As the Fermi level rises through the gap, the defect's charge goes from +1 to 0. (+1/0) lies 2.16 eV above the valence-band top and 1.05 eV below the conduction-band bottom: its electron traps itself on a single Mo (one with 6 O neighbours). That comes from the closed shell's own orbital, counted from the band edge, which avoids the self-interaction that spreads such a carrier. This level moves with that edge, so HSE06's shift is no part of its depth.", "At a charge of +1, it has 5 O at 1.71 to 1.94 Å, where V had 5 O at 1.61 to 1.91 Å. At a charge of 0 the defect has the trapped electron. 72% of its orbital is on one Mo, with 6% on one O nearby. The Mo's 6 bonds to O, of 1.71 to 2.13 Å, change by between −0.01 and +0.07 Å.", "Formation energy, not settled: −0.53 eV with the Fermi level in mid-gap (−2.14 eV at the valence-band top and 0.02 eV at the conduction-band bottom), with chemical potentials, counted from the elements at 0 K, of −5.42 eV for Mo and −6.36 eV for V, in equilibrium with solid Ba₂P₂O₇ from the Materials Project, solid BaVO₂(PO₄) from the Materials Project, solid BaMo₂O₄(PO₄)₂ from the Materials Project and solid BaV(PO₄)₂ from OQMD. By these energies the crystal can't form from O₂ at 1000 K and 1 bar (−1.10 eV for O), so the growth that needs the least of that gas is taken, whether or not it is the best. Where the energy is below zero, the defect would form until it had moved the Fermi level.", "At a charge of 0 the defect can capture a hole from the valence-band top, which frees 2.16 eV. Its luminescence isn't settled, since its levels aren't, so these numbers are only for information. The atoms then move, by 1.7 amu^½ Å in mass-weighted distance, and give 0.85 eV to phonons, so the emission peaks at 1.32 eV. Of that relaxation, 0.39 eV is the correction for the cell's size, mostly for the ions' polarisation beyond it. The motion and its forces are only those within the cell. By the forces that set off that motion, the phonons' mean energy is 98 meV, and so the Huang–Rhys factor is 8.6. That makes the band 0.68 eV wide at half its height in the cold, and 0.69 eV at 300 K. The two states' parabolas cross 0.51 eV up, which is the classical barrier to capture without light. Any error in HSE06's gap passes into these energies.", "At a charge of −1 at least one starting structure didn't settle, or rearranged the whole cell, and is left out. Where Mo has a partly filled d or f shell, its levels are less sure, since r²SCAN misplaces such a shell. At a charge of −1 the extra electrons spread widely from each of the search's usual starting structures that settled in PBEsol, whose conduction band lies too low. So four distorted starting structures were relaxed again at a k-point where that band lies 0.09 eV higher. None gave a settled structure with those electrons localised in the gap. A DX centre isn't ruled out."], "on_the_method": {"known_error": "Twenty donors' levels were 0.15 eV from measured ones on average, but the seven deeper than 0.1 eV were 0.4 off and the worst 1.4; formation energies were 0.5 eV off for Schottky and Frenkel pairs, nearly all in halides, and a like calculation of neutral oxygen vacancies was 0.8 eV off."}}, "run_times": {"this_property": ["Our DFT code, r²SCAN single point (27 atoms, 36 k-points): 8 s on 16 vCPUs (Intel Xeon).", "Our DFT code, HSE06 single point with band energies (27 atoms, 36 k-points, bands at 3 k-points): 7.8 min on 32 vCPUs (Intel Xeon).", "Our DFT code, r²SCAN single point with band energies (27 atoms, 63 k-points, bands at 4 k-points): 11 s on 16 vCPUs (Intel Xeon).", "Our DFT code, r²SCAN DFPT Γ-point phonons, permittivity and Born charges with their ground state (27 atoms, 48 k-points, further k-points of its own for the field's response): 2.3 min on 16 vCPUs (Intel Xeon).", "pydefect, finite-size charge corrections, 16 runs: 2 to 3 s each on 4 vCPUs, summing to 34 s.", "Its runs, timed or not, include those on the perfect crystal, and any on an element, but not those behind its hull of competing phases."]}}